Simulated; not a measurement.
{"property": "core-level binding energies and their shifts (XPS)", "surface": "amorphous SiO₂ with 2.1 OSiMe₃ and 2.1 OH per nm²", "species": "CO (carbon monoxide), after a reaction on the surface. It has become C2H3O (with CH3 from the slab, bonded to the surface's Si). Within the slab 1 Si–C bond opened.", "structure_from": "r²SCAN+rVV10 in our DFT code relaxed it, after a search with a learned potential. That search was for the whole adsorbate and met this product on the way, so other products may lie lower, and the barrier to it wasn't calculated. In that functional it lies at -0.25 eV from the clean slab and the free adsorbate.", "series": ["Core levels of the products of the adsorption of CO on amorphous SiO₂, changing how the surface is ended"], "slab": "The slab was cut from a glass that the learned potential PET-MAD-S 1.6 quenched from the melt, and that r²SCAN+rVV10 relaxed to zero stress. Its lower part is held, and the cut bonds there are capped with H or OH. That potential chose which silanols to condense, and annealed the top, and r²SCAN+rVV10 then chose among several forms. SiMe₃ took the place of H in half of the silanols. Here its cell has 61 O, 32 Si, 36 H and 10 C in all, on 1.45 nm², which makes 0.69 of the added species per nm². This is one patch of 1.5 nm² of one glass, whose sites differ from each other and from other patches'. It has strained small rings, and hollows about 5 Å deep. The clean face is metastable, as a rearranged form of a slab of 137 atoms lies about 0.1 eV lower in r²SCAN+rVV10.", "definition": "A binding energy is the energy that takes one electron out of that atom's core shell, with the other electrons relaxed and the nuclei held, as in the main line of an X-ray photoelectron spectrum (XPS). It counts from the clean face's vacuum level, with the substrate's own lines held where they are on the clean face, as spectra are aligned in practice. A measured spectrum counts from the sample's Fermi level, and so lies several eV lower, so it's the distances between the lines here, the substrate's included, that compare with one. A shift is this line less the other, so that a positive one is a higher binding energy. Its initial-state part is the change in the depth of the shell's Kohn–Sham level without a hole, and its final-state part is the rest, which is negative where the hole is better screened. Satellites, multiplets and vibrations are left out.", "method": "Plane-wave PAW DFT in VASP 6.6.1, in r²SCAN, HSE06 and PBEsol, all on that one structure, with a cutoff of 450 eV, real-space projectors, Gaussian smearing of 0.05 eV, the Γ point, and the Coulomb kernel cut off across the vacuum. The PAW files are O, Si_GW, H and C. Each energy is the difference of two self-consistent total energies, with and without the hole (ΔSCF). The hole is spherical and has no spin, and the rest of the core is frozen. The runs have no spin. The electron leaves the slab. Our own classical correction turns the thin slab, with a hole in every cell, into a thick solid with one hole. It treats the hole as a charge in a layered dielectric (after Komsa and Pasquarello, Phys. Rev. Lett. 110, 095505, 2013), whose permittivity is the slab's own answer to a field in r²SCAN. With a hole the bands' fillings are held, with few or no empty bands, so VASP's warnings of too few bands and of their order are expected. The energy is minimised until a step gains under 3 meV, or for at most 16 steps (twice, if those still gain over 30), in PBEsol from the ground state's orbitals, and then in each other functional from the last one's. That aims at the state which grows out of the ground state, though where the hole pulls an empty level down, electrons can drift into it. Charges are Bader's, from critic2, and count the hole's own. They're only a rough guide to a shift, since a hole makes its atom's basin swell, and the border between two atoms of one element moves easily. So a species' gain of Bader electrons overstates what the hole draws from the slab, most of all where its atom is bonded to the surface. A bond here is a distance within about 0.4 Å of the sum of two covalent radii.", "scale": "The calculation gives only differences, so each functional is made to match one measured line of each element, which no shift depends on: C 1s at 290.84 eV in CH4 gas (as given by Wang and Chong, 2025); O 1s at 539.9 eV in H2O gas (as given by Ozaki et al., 2016); Si 2p3/2 at 107.1 eV in SiH4 gas (our estimate from the 107.3 eV that Ozaki et al., 2016 give for Si 2p, which we take for the doublet's centre).", "known_errors": "Our lab check was on OH, water and small molecules on oxides, half of them on TiO₂. r²SCAN missed 14 measured shifts between two lines of one element in one sample by 0.30 eV on average, or 11% of their mean size (HSE06 by 0.31 eV and PBEsol by 0.29 eV), and by 1.1 at most, and had the right sign in 14 of the 14 of 0.2 eV or more. It missed 4 distances between lines of unlike elements by 0.34 eV on average, or 0.16% (HSE06 by 0.26 eV and PBEsol by 0.53 eV), and by 0.5 at most. That met our own marks. It had no case like this one, with such a species on this sort of substrate, so these values' errors may be larger. On the molecules by which we chose the PAW files, r²SCAN's shifts differed on average from those of all-electron PySCF, whose whole core relaxes, by 0.05 eV for C (1%; 10 molecules; 0.03 eV in the final-state part alone), 0.03 eV for O (2%; 8 molecules; 0.05 eV in the final-state part alone) and 0.18 eV for Si (7%; 6 molecules; 0.11 eV in the final-state part alone). In tests on a few insulators and semiconductors, a line moved by 0.03 eV on average and 0.16 at most with the holes twice as far apart, at the same coverage (21 holes, in PBEsol); by 0.03 eV on average and 0.10 at most with a thicker slab (9 holes, in PBEsol); by 0.01 eV on average and 0.08 at most with a finer k-mesh (15 holes, in PBEsol); by 0.03 eV on average and 0.13 at most with a cutoff of 600 eV and exact projectors (9 holes, in r²SCAN). Between our thin slabs of one compound, the distance of the substrate's own lines from each other varies by up to about 0.4 eV (0.7 in SrTiO₃). No shift of a surface species from a free molecule was checked against measurements, and such a one also has the error of the face's vacuum level. The lines are for this coverage, and include the field of the species in the other cells. In three PBEsol tests outside metals, a quarter of the coverage moved a line by 0.14 to 0.37 eV, or 14 to 27% of the species' change to the vacuum level. A line also depends on its structure: bonds 0.02 Å shorter moved one molecule's Hf 4f by 0.22 eV.", "substrate": {"about": "Its own lines are of a hole on one atom near the clean slab's middle, which is only 7 Å under its outermost atoms, moved by their initial-state shifts to the mean of that element's atoms there.", "binding_energy_eV": {"Si 2p3/2": {"r²SCAN": 108.38, "HSE06": 108.42, "PBEsol": 108.13}, "O 1s": {"r²SCAN": 537.58, "HSE06": 537.54, "PBEsol": 537.54}}, "standard_deviation_of_those_atoms'_levels_in_r²SCAN_eV": {"Si": 0.18, "O": 0.16}, "electronic_permittivity_in_the_slab's_middle_in_r²SCAN": 2.3, "change_of_the_vacuum_level_from_the_clean_face's_in_r²SCAN_eV": 0.42}, "lines": [{"line": "C 1s", "atom": "C1", "which_is": "C in CO, bonded to O, and to C and Si of the surface", "atoms_like_it_with_itself": 1, "bond_lengths_ang": {"O": [1.22], "surface C": [1.5], "surface Si": [1.92]}, "height_over_the_clean_face's_outermost_heavy_atom_ang": -0.3, "doubt": "Its energy was slow to settle, probably as electrons drifted into a level that the hole pulls down. So every functional's value may include some or all of that transfer, and a measured line may be split, or lie higher. ", "binding_energy_eV": {"r²SCAN": 291.59, "HSE06": 291.76, "PBEsol": 291.58}, "shifts": [{"from": "free CO's C bonded to O", "eV": {"r²SCAN": -4.75, "HSE06": -4.75, "PBEsol": -4.81}, "initial-state_part_in_r²SCAN_eV": -1.33, "final-state_part_in_r²SCAN_eV": -3.42}], "in_r²SCAN": {"bader_charge_without_and_with_the_hole_e": [0.39, -0.25], "species'_gain_of_bader_electrons_with_the_hole": 0.87, "correction_for_the_hole's_images_already_included_eV": 2.51}}, {"line": "O 1s", "atom": "O2", "which_is": "O in CO, bonded to C", "atoms_like_it_with_itself": 1, "bond_lengths_ang": {"C": [1.22]}, "height_over_the_clean_face's_outermost_heavy_atom_ang": 0.5, "binding_energy_eV": {"r²SCAN": 536.55, "HSE06": 536.57, "PBEsol": 536.6}, "shifts": [{"from": "the substrate's own line", "eV": {"r²SCAN": -1.04, "HSE06": -0.98, "PBEsol": -0.94}, "initial-state_part_in_r²SCAN_eV": -0.85, "final-state_part_in_r²SCAN_eV": -0.19}, {"from": "free CO's O bonded to C", "eV": {"r²SCAN": -6.11, "HSE06": -6.04, "PBEsol": -6.14}, "initial-state_part_in_r²SCAN_eV": -3.32, "final-state_part_in_r²SCAN_eV": -2.79}], "in_r²SCAN": {"bader_charge_without_and_with_the_hole_e": [-1.16, -0.67], "species'_gain_of_bader_electrons_with_the_hole": 0.56, "correction_for_the_hole's_images_already_included_eV": 2.54}}, {"line": "Si 2p3/2", "atom": "Si3", "which_is": "surface Si bonded to O and 2 C, and to C of the species", "atoms_like_it_with_itself": 1, "bond_lengths_ang": {"O": [1.65], "C": [1.85, 1.86], "species C": [1.92]}, "height_over_the_clean_face's_outermost_heavy_atom_ang": -1.8, "binding_energy_eV": {"r²SCAN": 105.83, "HSE06": 105.89, "PBEsol": 105.74}, "shifts": [{"from": "the substrate's own line", "eV": {"r²SCAN": -2.55, "HSE06": -2.54, "PBEsol": -2.38}, "initial-state_part_in_r²SCAN_eV": -2.11, "final-state_part_in_r²SCAN_eV": -0.44}], "in_r²SCAN": {"bader_charge_without_and_with_the_hole_e": [2.87, 2.05], "correction_for_the_hole's_images_already_included_eV": 2.42}}, {"line": "C 1s", "atom": "C4", "which_is": "surface C bonded to 3 H, and to C of the species", "atoms_like_it_with_itself": 1, "bond_lengths_ang": {"H": [1.09, 1.1, 1.1], "species C": [1.5]}, "height_over_the_clean_face's_outermost_heavy_atom_ang": 0.0, "binding_energy_eV": {"r²SCAN": 289.65, "HSE06": 289.68, "PBEsol": 289.62}, "in_r²SCAN": {"bader_charge_without_and_with_the_hole_e": [-0.09, -1.16], "correction_for_the_hole's_images_already_included_eV": 2.55}}], "agreement_of_the_functionals": {"shifts_whose_sign_they_agree_on": 4, "shifts_whose_sign_they_disagree_on": 0, "their_mean_span": "0.11 eV, or 3% of the shifts' mean size"}, "clean_face's_top_atoms'_binding_energies_in_r²SCAN_eV": ["C bonded to 3 H and Si, 0.3 Å deep: 289.12", "Si bonded to O and 3 C, 1.4 Å deep: 105.89", "O bonded to H and Si, 3.2 Å deep: 537.10", "O bonded to H and Si, 3.8 Å deep: 538.13", "O bonded to 2 Si, 4.9 Å deep: 537.47", "Si bonded to 4 O, 3.9 Å deep: 107.62", "Si bonded to 4 O, 4.1 Å deep: 108.18"], "structure": {"about": "In Å, with z along the outward normal. The atoms with lines are numbered, and the rest of the species and the slab's nearest atoms follow.", "cell_ang": [[12.048, 0.0, 0.0], [-0.184, 12.041, 0.0], [0.0, 0.0, 24.0]], "atoms": ["C1 0.00 0.00 0.00", "O2 0.61 -0.75 0.76", "Si3 0.95 0.64 -1.54", "C4 -1.41 0.43 0.26", "H -1.78 0.03 1.21", "H -1.48 1.52 0.25", "H -2.05 0.10 -0.57", "O -0.17 1.33 -2.53", "C 1.75 -0.78 -2.41", "C 2.15 1.92 -0.93", "H 1.01 -1.51 -2.72", "H 2.30 -0.43 -3.29", "H 2.46 -1.28 -1.75", "H 2.84 1.47 -0.20", "H 1.64 2.74 -0.43", "H 2.75 2.34 -1.74", "H -1.32 -2.31 0.58", "H 1.46 -3.12 -0.17", "Si -0.45 2.58 -3.49", "H -4.64 -0.01 0.59", "H 4.25 0.71 -2.29", "C -1.79 -3.19 0.13", "O 0.45 3.84 -2.96", "H -4.74 1.34 -0.55", "O -3.11 0.87 -2.87"]}, "run_times": ["the ground state of a slab in VASP, in PBEsol and then r²SCAN and then HSE06, with its answer to a field (139 atoms): 1,055 s on 16 vCPUs (AMD EPYC).", "a core hole of a slab in VASP, in PBEsol and then r²SCAN and then HSE06, 4 runs (139 atoms): 646 to 853 s each on 16 vCPUs (AMD EPYC, Intel Xeon)."]}